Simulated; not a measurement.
{"formula": "LaP3O9·3H2O", "space_group": "P-6", "property": "elastic stiffness", "method": {"name": "r²SCAN, from the stresses under strains of about 1% with the atoms relaxed, at 0 K", "program": "dft", "known_error": "In our tests of r²SCAN on semiconductors and insulators without moments, the bulk modulus was typically 6% from the measured one (167 crystals), and the shear modulus 4%, mostly too high (57)."}, "notes": ["The constants are the independent ones, in Voigt's notation, with x along a and y in the plane of a and b.", "The first three moduli are a polycrystal's, as Hill's means of Reuss's and Voigt's bounds, and they give the sound speeds and the Debye temperature. The hydrostatic bulk modulus is a single crystal's, in the limit of zero pressure. The minimum conductivity is Cahill's estimate of what vibrations alone would carry in the same solid fully disordered, at high temperature, and isn't the crystal's.", "An elastically stable crystal can still have unstable vibrations.", "The remaining notes are on the crystal's structure and ground state.", "The gap in r²SCAN is typically 20 to 30% too narrow, by our tests."], "caution": "Some of these results are doubtful; see the notes after them.", "structure": {"cell": {"a": 6.699, "c": 6.183}, "sites": [["La", "1a", 0, 0, 0], ["H", "6l", 0.0411, 0.497, 0.1233], ["P", "3k", 0.3877, 0.2807, 0.5], ["O", "3j", 0.0335, 0.4043, 0], ["O", "3k", 0.476, 0.0988, 0.5], ["O", "6l", 0.2687, 0.2636, 0.2921]], "relaxed_in": "r²SCAN", "starting_structure": "a measured one from the Crystallography Open Database"}, "values": {"bulk_modulus_GPa": 43.1, "shear_modulus_GPa": 22.2, "young_modulus_GPa": 56.9, "poisson_ratio": 0.28, "elastically_stable": true, "elastic_constants_GPa": {"C11": 63.6, "C12": 8.8, "C13": 40.7, "C33": 145, "C44": 15.6}, "density_g_per_cm3": 2.97, "hydrostatic_bulk_modulus_GPa": 36.0, "bulk_modulus_bounds_GPa": [36.0, 50.3], "shear_modulus_bounds_GPa": [20.6, 23.8], "universal_anisotropy_index": 1.2, "bulk_over_shear_modulus": 1.94, "young_moduli_along_x_y_z_GPa": [52.0, 52.0, 99.1], "linear_compressibilities_along_x_y_z_per_TPa": [14.5, 14.5, -1.25], "longitudinal_sound_speed_km_per_s": 4.95, "transverse_sound_speed_km_per_s": 2.73, "mean_sound_speed_km_per_s": 3.05, "debye_temperature_K": 409, "minimum_lattice_thermal_conductivity_W_per_m_K": 1.2}, "ground_state": {"method": "r²SCAN", "program": "dft", "energy_above_hull_meV_per_atom": 32, "magnetic_order": "none"}, "notes_on_the_results": {"notes": ["The crystal is so anisotropic that its polycrystal's bulk modulus, and what follows from that, is only a rough guide."]}, "run_times": {"this_property": ["r²SCAN relaxation in a fixed cell for the elastic constants, 5 runs (22 atoms, 5×5×5 k-mesh): from 14 s (5 steps) to 58 s (8 steps) on 16 vCPUs, summing to 2.9 min."]}}